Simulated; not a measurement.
{"formula": "NH4GaF4", "space_group": "I4/mcm", "property": "electric field gradients and quadrupole couplings", "method": {"name": "r²SCAN+rVV10", "program": "dft", "known_error": "In our tests on 74 crystals, 83 quadrupole couplings of various elements lay typically 10% from the measured ones, and within 25% four times in five, though small ones can be far off."}, "notes": ["The gradients are for atoms at rest. Vzz is the tensor's principal value of largest size. A coupling is the size of eQVzz/h, for the isotope's tabulated quadrupole moment Q (Stone, IAEA, INDC(NDS)-0833, 2021). A site's number counts its element's sites in the structure's order.", "Our tests had no ²H, and no ¹⁴N in a molecule. Where water or a CH₃, NH₃ or NH₄ group turns, a measured coupling is an average, and can be far smaller.", "The remaining notes are on the crystal's structure and ground state.", "A real form can lie above another if it is made at high pressure or temperature. DFT can also misrank two forms, as r²SCAN puts rutile above anatase, and hcp Co above bcc.", "The gap in r²SCAN+rVV10 is typically 20 to 30% too narrow, by our tests."], "structure": {"cell": {"a": 5.218, "c": 12.646}, "sites": [["N", "4b", 0, 0.5, 0.25], ["H", "16l", 0.1123, 0.6123, 0.2026], ["Ga", "4c", 0, 0, 0], ["F", "8f", 0, 0, 0.1452], ["F", "8h", 0.1825, 0.6825, 0]], "relaxed_in": "r²SCAN+rVV10", "starting_structure": "a calculated one from the Materials Project"}, "values": {"sites": {"N": {"Vzz_1e21_V_per_m2": 0.29, "asymmetry": 0.0, "isotope": "14N", "quadrupole_coupling_size_MHz": 0.144, "highest_NQR_line_MHz": 0.108}, "H": {"Vzz_1e21_V_per_m2": 3.18, "asymmetry": 0.05, "isotope": "2H", "quadrupole_coupling_size_MHz": 0.22, "highest_NQR_line_MHz": 0.168}, "Ga": {"Vzz_1e21_V_per_m2": -7.47, "asymmetry": 0.0, "Vzz_axis": "along c (towards a neighbouring F)", "isotope": "69Ga", "quadrupole_coupling_size_MHz": 30.9, "highest_NQR_line_MHz": 15.4}, "F1": {"Vzz_1e21_V_per_m2": 8.54, "asymmetry": 0.0}, "F2": {"Vzz_1e21_V_per_m2": 13.0, "asymmetry": 0.07}}}, "ground_state": {"method": "r²SCAN+rVV10", "program": "dft", "energy_above_hull_meV_per_atom": 26, "magnetic_order": "none"}, "notes_on_the_results": {"notes": ["By Löwdin's projections, Ga's p orbital along the axis of Vzz holds 0.37 electrons, and the two across it 0.36 each on average. These counts move charge from anions to cations, so they compare only between sites with like neighbours, and to about 0.03 electron. In our tests an imbalance of under 0.2 electron followed the gradient poorly.", "The remaining notes are on the crystal's structure and ground state.", "The crystal lies 26 meV per atom above another structure of this formula, one built by analogy with a form of NH₄AlF₄, in space group P4_2/mbc."]}, "run_times": {"this_property": ["r²SCAN+rVV10 single point with electric field gradients (20 atoms, 200 k-points): 13 s on 4 vCPUs (AMD EPYC).", "r²SCAN+rVV10 single point (20 atoms, 200 k-points): 16 s on 4 vCPUs (AMD EPYC).", "Together these used 1.9 vCPU-minutes."]}}